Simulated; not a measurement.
{"formula": "GaSnO2Cl", "space_group": "P2_1/m", "property": "Bader charges", "method": {"name": "r²SCAN+rVV10, with Bader's analysis of the density", "program": "our DFT code", "known_error": "In our tests on over 100 crystals, our DFT code's and VASP's mean charges of an element differed by 0.01 e in the median, and by about 0.3 e at most, in perchlorates, where our DFT code's match a calculation with all the electrons."}, "notes": ["A Bader charge is not an oxidation state: in a salt it's usually smaller, and in an alloy it also counts how the atoms share the space.", "Our own script averages the atoms' charges, and gives any maximum of the density on a bond between two like atoms of a non-metal or metalloid to those atoms.", "The values leave out spin–orbit coupling.", "The remaining notes are on the crystal's structure and ground state.", "The gap in r²SCAN+rVV10 is typically 20 to 30% too narrow, by our tests."], "structure": {"cell": {"a": 7.18, "b": 3.819, "c": 7.329, "beta": 96.96}, "sites": [["Ga", "2e", 0.1412, 0.25, 0.0905], ["Sn", "2e", 0.6375, 0.25, 0.1774], ["O", "2e", 0.3702, 0.25, 0.9849], ["O", "2e", 0.8792, 0.25, 0.9983], ["Cl", "2e", 0.1901, 0.25, 0.3864]], "relaxed_in": "r²SCAN+rVV10", "starting_structure": "a calculated one from the Alexandria database"}, "values": {"mean_charges_e": {"Ga": 1.89, "Sn": 1.43, "O": -1.34, "Cl": -0.64}, "mean_basin_volumes_Å3": {"Ga": 8.7, "Sn": 27.4, "O": 13.6, "Cl": 35.5}}, "ground_state": {"method": "r²SCAN+rVV10", "program": "our DFT code", "energy_above_hull_meV_per_atom": 91, "magnetic_order": "none"}, "run_times": {"this_property": ["Our DFT code, r²SCAN+rVV10 single point with Bader charges (10 atoms, 192 k-points): 44 s on 4 vCPUs (Intel Xeon)."]}}